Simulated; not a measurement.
{"material": "amorphous Hf₅₂Y₄₈ oxynitride with 43% N", "family": "amorphous high-κ oxides", "design": {"base": "Hf", "second": "Y", "second_percent": 48, "third": null, "third_percent": 0, "fourth": null, "fourth_percent": 0, "nitrogen": 43}, "nominal_atomic_percent": {"Hf": 21.24, "N": 25.44, "O": 33.72, "Y": 19.6}, "method": "One cell of this glass, which learned potentials quenched from the melt and DFT then relaxed. One cell's values scatter about the glass's. Springs kept the hot anions from pairing. So fast a quench leaves more disorder than a real glass has, and the composition may really crystallise or unmix. VASP then calculated the cells in r²SCAN+rVV10 at one k-point, without spin. A cell counts as relaxed if no force is over 0.15 eV/Å. A learned potential proposes how the ions follow a strain or a field, and directions in which it slides are pinned. That can leave one cell's modulus a fifth too high. The moduli are Voigt's averages, an upper bound. Neighbours are counted within 1.32 times the cation's usual distance to its three nearest anions, and their means are over the cations. The mean bond length averages each kind of bond's median. The formation energy is from the elements' crystals and molecules, whose runs had their own cutoff and k-meshes, with no correction. The electrons' responses are plain r²SCAN's. The spectrum is of independent electrons on a finer mesh, with the empty bands raised by HSE06's shift. Tauc's line is fitted where α is 30,000 to 200,000 per cm, and no gap is given where it ends well below the cells' lowest transitions. The index is at 633 nm, from ε∞ in a finite field, with that spectrum's dispersion.", "check_against_measurements": {"summary": "Against measurements on dense films and bulk glasses of oxides and oxynitrides, this method's mean error, and its root-mean-square error in a change, were: density 1% low and 5% (45 cases); Young's modulus 18% low and 21% (29 cases); index 1% high and 3% (34 cases); dielectric constant κ 3% low and 37% (76 cases); Tauc gap 13% low and 23% (31 cases, and 1 with no value). Over amorphous materials of all sorts, they were 1% high and 2% for 50 bond lengths, and 1% high and 13% for 53 coordination numbers. No formation energy or thermal conductivity was compared.", "properties": {"density": {"bar": "met", "least_change_taken_as_resolved": "12%"}, "Young's modulus": {"bar": "missed, with an error in a change of 21% (23% among films), against a bar of 11% and 64% for predicting no change", "least_change_taken_as_resolved": "26%"}, "refractive index": {"bar": "missed, with an error in a change of 4.1% among films, against a bar of 3.5% and 19% for predicting no change", "least_change_taken_as_resolved": "7%"}, "dielectric constant κ": {"bar": "missed, with an error in a change of 37% (45% among films), against a bar of 15% and 90% for predicting no change", "least_change_taken_as_resolved": "57%"}, "Tauc gap": {"bar": "missed, with an error in a change of 23%, against a bar of 9% and 39% for predicting no change", "least_change_taken_as_resolved": "26%"}, "mean bond length": {"bar": "missed, with an error in a change of 2.7% among films, against a bar of 2% and 22% for predicting no change", "least_change_taken_as_resolved": "4%"}, "mean coordination number": {"bar": "missed, with an error in a change of 13% (15% among films), against a bar of 10% and 69% for predicting no change", "least_change_taken_as_resolved": "17%"}}}, "atoms_in_the_cell": {"Hf": 21, "N": 25, "O": 33, "Y": 19}, "density_g_per_cm3": 7.659, "youngs_modulus_gpa": 129.064, "mean_coordination": 5.825, "mean_bond_length_angstrom": 2.221, "formation_energy_ev_per_atom": -2.871, "bulk_modulus_gpa": 116.775, "shear_modulus_gpa": 49.044, "failures": [], "structure_from_the_learned_potential": {"cubic_cell_side_angstrom": 11.093, "positions_angstrom": {"Hf": [[2.693, 5.444, 10.046], [3.661, 8.193, 4.241], [2.821, 10.817, 8.807], [10.576, 9.581, 2.419], [6.388, 4.761, 3.962], [5.129, 10.759, 3.77], [7.31, 3.705, 0.818], [1.982, 2.233, 10.316], [7.94, 8.718, 4.221], [4.03, 4.344, 1.775], [4.97, 3.055, 9.697], [6.064, 0.316, 8.899], [8.214, 0.205, 6.19], [4.662, 5.998, 7.48], [2.287, 3.478, 7.297], [10.971, 6.853, 4.703], [5.301, 0.863, 0.812], [10.687, 7.279, 10.78], [5.405, 7.178, 1.735], [1.665, 7.529, 7.502], [8.652, 6.371, 2.364]], "N": [[3.403, 10.101, 4.795], [3.872, 1.262, 10.145], [9.307, 5.875, 0.473], [6.181, 7.136, 8.14], [5.834, 4.894, 6.034], [6.539, 0.025, 2.173], [3.87, 8.558, 2.131], [0.933, 10.718, 3.156], [7.621, 3.177, 4.019], [0.937, 2.13, 0.931], [3.848, 4.291, 8.51], [9.774, 7.959, 3.428], [3.949, 6.125, 0.589], [7.763, 10.695, 8.067], [8.045, 8.561, 6.219], [5.806, 2.198, 8.01], [6.318, 0.459, 5.254], [4.634, 10.119, 8.208], [1.851, 7.141, 4.085], [2.172, 4.405, 2.621], [0.164, 7.086, 8.796], [3.217, 6.968, 8.819], [0.569, 8.531, 1.044], [6.753, 5.339, 1.874], [0.105, 8.163, 6.169]], "O": [[9.315, 10.737, 1.302], [1.266, 3.902, 9.245], [0.763, 0.555, 9.748], [9.774, 2.448, 9.37], [0.271, 3.258, 6.713], [5.451, 2.919, 1.042], [3.138, 2.998, 5.592], [8.825, 2.105, 6.609], [8.541, 5.117, 8.273], [8.997, 8.345, 10.051], [5.815, 8.843, 4.286], [10.119, 5.248, 3.29], [6.705, 4.315, 10.081], [4.73, 3.608, 3.61], [4.556, 6.174, 3.376], [9.893, 5.564, 5.98], [2.845, 9.627, 10.39], [8.876, 10.559, 4.199], [4.02, 7.368, 6.109], [10.328, 10.806, 6.655], [1.02, 5.778, 0.211], [3.792, 0.678, 2.225], [6.275, 7.727, 11.052], [5.796, 10.342, 10.697], [2.135, 1.55, 7.897], [10.82, 2.507, 3.515], [3.271, 3.668, 11.066], [8.995, 2.703, 1.257], [6.849, 1.692, 10.461], [1.839, 9.594, 7.55], [1.818, 5.499, 6.69], [7.394, 8.101, 2.176], [7.603, 6.454, 4.279]], "Y": [[10.199, 1.212, 0.039], [5.39, 2.547, 5.812], [11.043, 4.123, 1.619], [10.908, 1.433, 7.821], [1.695, 1.824, 3.057], [7.578, 6.426, 9.885], [4.599, 8.407, 9.832], [9.709, 3.568, 4.953], [2.084, 6.88, 1.844], [9.663, 8.936, 7.773], [7.891, 2.974, 8.509], [1.097, 10.034, 5.431], [5.741, 9.039, 6.643], [3.039, 5.055, 4.619], [10.702, 5.014, 8.008], [7.718, 6.25, 6.494], [2.446, 10.099, 1.373], [8.233, 1.202, 2.984], [7.579, 9.533, 0.508]]}}, "structure_relaxed_by_dft": {"cubic_cell_side_angstrom": 11.105, "positions_angstrom": {"Hf": [[2.703, 5.433, 10.081], [3.654, 8.143, 4.218], [2.883, 10.845, 8.79], [10.585, 9.6, 2.419], [6.401, 4.772, 3.997], [5.144, 10.764, 3.796], [7.294, 3.709, 0.812], [1.941, 2.215, 10.299], [7.938, 8.765, 4.206], [4.005, 4.297, 1.786], [4.968, 3.035, 9.742], [6.201, 0.32, 8.933], [8.243, 0.157, 6.208], [4.681, 5.978, 7.486], [2.287, 3.501, 7.328], [10.984, 6.867, 4.712], [5.314, 0.843, 0.833], [10.684, 7.29, 10.785], [5.405, 7.161, 1.744], [1.677, 7.527, 7.538], [8.662, 6.377, 2.381]], "N": [[3.479, 10.034, 4.881], [3.843, 1.25, 10.211], [9.313, 5.866, 0.481], [6.154, 7.175, 8.149], [5.932, 4.876, 6.104], [6.57, 0.029, 2.21], [3.829, 8.522, 2.104], [0.963, 10.68, 3.167], [7.638, 3.18, 3.982], [0.842, 2.109, 0.883], [3.855, 4.282, 8.558], [9.774, 7.975, 3.438], [3.955, 6.08, 0.609], [7.994, 10.844, 8.21], [8.013, 8.698, 6.235], [5.829, 2.188, 8.055], [6.309, 0.369, 5.349], [4.715, 10.166, 8.23], [1.843, 7.084, 4.056], [2.138, 4.323, 2.636], [0.129, 7.099, 8.792], [3.225, 6.954, 8.838], [0.56, 8.545, 1.031], [6.752, 5.344, 1.899], [0.149, 8.197, 6.162]], "O": [[9.35, 10.769, 1.284], [1.273, 3.916, 9.251], [0.66, 0.566, 9.721], [9.784, 2.624, 9.3], [0.29, 3.26, 6.683], [5.428, 2.914, 1.024], [3.216, 3.006, 5.67], [8.816, 2.107, 6.556], [8.546, 5.214, 8.287], [8.997, 8.343, 10.084], [5.819, 8.83, 4.207], [10.154, 5.26, 3.285], [6.703, 4.327, 10.089], [4.734, 3.631, 3.635], [4.568, 6.178, 3.421], [9.91, 5.594, 6.003], [2.867, 9.644, 10.362], [8.91, 10.582, 4.191], [4.033, 7.319, 6.092], [10.38, 10.828, 6.61], [1.002, 5.78, 0.196], [3.801, 0.629, 2.259], [6.259, 7.735, 11.077], [5.836, 10.361, 10.718], [2.122, 1.574, 7.971], [10.677, 2.398, 3.494], [3.211, 3.638, 11.103], [9.002, 2.745, 1.204], [6.854, 1.696, 10.529], [1.9, 9.58, 7.57], [1.839, 5.497, 6.709], [7.427, 8.096, 2.168], [7.615, 6.486, 4.304]], "Y": [[10.098, 1.237, 11.023], [5.428, 2.526, 5.852], [10.995, 4.145, 1.543], [10.875, 1.451, 7.796], [1.57, 1.803, 2.987], [7.575, 6.448, 9.918], [4.62, 8.414, 9.818], [9.708, 3.589, 4.948], [2.063, 6.879, 1.832], [9.72, 8.979, 7.801], [7.882, 3.077, 8.424], [1.145, 10.057, 5.454], [5.613, 9.066, 6.576], [3.018, 5.019, 4.61], [10.699, 4.99, 8.043], [7.741, 6.343, 6.514], [2.449, 10.101, 1.335], [8.359, 1.245, 2.963], [7.597, 9.541, 0.526]]}}, "run_times": ["melt and quench on the learned potential PET-MAD-S 1.6 (with VASP's single points, to correct its pressure), 6 runs (98 to 100 atoms): 4,093 to 9,569 s each on 4 vCPUs (AMD EPYC, Intel Xeon).", "r²SCAN+rVV10 relaxation in VASP, 6 runs (98 to 100 atoms): 300 to 795 s each on 16 vCPUs (AMD EPYC, Intel Xeon).", "r²SCAN response to a field in VASP, 4 runs (98 atoms): 2,022 to 2,472 s each on 16 vCPUs (AMD EPYC).", "r²SCAN+rVV10 force constants in VASP, 4 runs (98 atoms): 550 to 705 s each on 16 vCPUs (AMD EPYC).", "r²SCAN+rVV10 elastic constants in VASP, 6 runs (98 to 100 atoms): 993 to 1,551 s each on 16 vCPUs (AMD EPYC).", "HSE06 levels in VASP, 4 runs (98 atoms): 280 to 391 s each on 16 vCPUs (AMD EPYC, Intel Xeon).", "r²SCAN optical spectrum in VASP, 4 runs (98 atoms): 837 to 1,169 s each on 16 vCPUs (AMD EPYC)."]}